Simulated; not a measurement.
{"property": "XPS core-level shifts at a defect", "host": "monoclinic ZrO₂", "formula": "ZrO2", "space_group": "P2_1/c", "defect": "N on a site of O next to Ti on a site of Zr", "symbol": "N_O–Ti_Zr(+3)", "charge": 3, "series": ["Core-level shifts of N in monoclinic ZrO₂", "Core-level shifts of Ti in monoclinic ZrO₂", "Core-level shifts of the host's atoms around a guest on a site of O next to Ti on a site of Zr in monoclinic ZrO₂"], "method": "Every value is calculated by DFT, and not measured, in the plane-wave PAW program VASP 6.6.1. The cell has 144 sites, on a lattice from r²SCAN in our DFT code, with one mean-value k-point, a cutoff of 410 eV and the PAW files N, O, Ti_sv and Zr_sv. The start is the lowest state of this charge in an earlier search of many sites, shapes and spins, in r²SCAN and HSE06. Its relaxation is in the meta-GGA r²SCAN, as a closed shell. That state's bonds, charges and core levels are used to choose at most three atoms, within 5.5 Å of the defect. On that structure, r²SCAN, the screened hybrid HSE06 and the GGA PBEsol give each one's binding energy as the difference of two total energies (ΔSCF), without and with a whole core hole. Its electron leaves the cell, the valence electrons relax, and the atoms and the other core electrons are held. The hole has no spin, and there is no spin–orbit coupling. Such an energy holds a constant of the PAW file, so only its shift is given, from a reference in the same supercell. Our own code aligns each cell with the perfect one by its far atoms' core levels, and takes out the potential of a charged defect's images, as Kumagai and Oba's point charges (Phys. Rev. B 89, 195205) in the crystal's calculated static permittivity. Bader charges are from critic2, with the smooth valence density summed in the whole density's basins, so they can differ from all-electron ones. The warm-ups start from neutral atoms' density, which in a charged cell draws a harmless warning from VASP's mixer (BRMIX).", "definitions": "A positive shift is to a higher binding energy. It's that between two peaks of one sample, with one Fermi level, in the limit of few defects. A defect that moves the Fermi level also moves all the peaks together, which isn't counted. A charged defect's own potential is counted, with no screening by free carriers or by a nearby defect of the other sign. The initial-state part is from the Kohn–Sham core level in the ground state, and the screening part is the rest, which is negative where the electrons screen the hole better than at the reference. The final state is the one that an SCF with a closed shell reached, and there are no satellites, widths or intensities. Few atoms lie beside a dilute defect, so a shift doesn't show that its peak could be seen. A small v is a vacancy.", "lab_check": "This method missed its lab check, whose mark was a mean miss of 25%. On 36 shifts of a host's atom with one or two known bonds changed, r²SCAN's mean miss was 0.63 eV, or 56% of the measured shifts' mean size (59% in HSE06 and 52% in PBEsol). Of the 34 that were measured at 0.3 eV or more, it gave 33 the right sign and 1 almost no shift, but it gave the smaller shift of Si–H in silicon the wrong sign. All are lines of O, C, Si, Ge or As, so no metal's line was checked, and none was measured at a lone defect in a bulk crystal. They are of the same bond at a surface, at an interface or in a film, where its strain, screening and charge differ. Our shift was too large in 13 of the 14 where our defect was charged (mostly O–H), and too small in 15 of the 22 where it was neutral. On 6 shifts between two forms of a guest, mostly in heavily doped or implanted samples, r²SCAN's mean miss was 2.55 eV (89%), with every sign right. Most of that miss is from two shifts in SiO₂ between forms of opposite charge, which it made about 2.5 times too large.", "known_error": "In our tests in r²SCAN, a cell about twice as large moved 35 shifts at 16 charged defects by a mean 0.02 eV (1.5% of their mean size) and at most 0.08, and 12 shifts at 6 neutral ones by a mean 0.04 eV (6%) and at most 0.15, at a deep defect in silicon. A cutoff of 600 eV with harder PAW files for the light elements moved 20 shifts by a mean 0.01 eV (0.7%). Like atoms' core levels in the perfect cells differ by up to 0.04 eV, and mostly by under 0.01, so a shift of under 0.1 eV means little. Searching 61 defects again, with three times the random moves, found a lower state at 7 of their 183 stable charges (4%).", "lines": [{"line": "N 1s", "atom": "N1", "which": "the defect's own N", "neighbours_in_r²SCAN": "2 O at 1.44 to 1.46 Å, 1 Ti at 1.99 Å and 2 Zr at 2.49 to 2.84 Å", "Bader_charge_in_r²SCAN_e": -0.18, "against": "the line of N_O(-1) in the same crystal", "shift_eV": {"r²SCAN": 6.4, "HSE06": 6.53, "PBEsol": 6.1}, "agreement_between_methods": "The three methods agree on the sign. They span 0.43 eV, or 7% of their mean size.", "parts_in_r²SCAN_eV": {"initial_state": 5.82, "screening": 0.58}, "alignment_and_images_included_in_r²SCAN_eV": 0.58, "reference_sites_in_r²SCAN": [{"neighbours": "4 Zr at 2.11 to 2.19 Å and 4 O at 2.59 to 2.72 Å", "Bader_charge_e": -1.68}]}, {"line": "Ti 2p", "atom": "Ti2", "which": "the defect's own Ti", "neighbours_in_r²SCAN": "6 O at 1.91 to 2.54 Å and 1 N at 1.99 Å", "Bader_charge_in_r²SCAN_e": 2.21, "against": "the line of Ti_Zr(0) in the same crystal", "shift_eV": {"r²SCAN": -0.01, "HSE06": -0.08, "PBEsol": 0.03}, "agreement_between_methods": "The three methods agree that it's within 0.1 eV of zero. They span 0.11 eV.", "parts_in_r²SCAN_eV": {"initial_state": -0.11, "screening": 0.1}, "alignment_and_images_included_in_r²SCAN_eV": 0.48, "reference_sites_in_r²SCAN": [{"neighbours": "7 O at 1.88 to 2.33 Å", "Bader_charge_e": 2.31}]}, {"line": "O 1s", "atom": "O4", "which": "the O whose bonds the defect changes most, or one of several such, which is on or near a site of its own, 1.5 Å from the nearest part of the defect", "neighbours_in_r²SCAN": "1 N at 1.46 Å, 1 Ti at 1.98 Å and 2 Zr at 2.43 to 2.75 Å", "Bader_charge_in_r²SCAN_e": -0.84, "against": "the line of O on the same kind of site in the perfect crystal", "shift_eV": {"r²SCAN": 2.89, "HSE06": 3.0, "PBEsol": 2.78}, "shift_from_the_mean_line_of_all_its_sites_eV": {"r²SCAN": 2.67, "HSE06": 2.75, "PBEsol": 2.56}, "agreement_between_methods": "The three methods agree on the sign. They span 0.22 eV, or 8% of their mean size.", "parts_in_r²SCAN_eV": {"initial_state": 2.91, "screening": -0.02}, "alignment_and_images_included_in_r²SCAN_eV": 0.43, "reference_sites_in_r²SCAN": [{"share": 0.5, "neighbours": "4 Zr at 2.15 to 2.27 Å", "Bader_charge_e": -1.36, "shift_from_the_mean_eV": 0.22}, {"is_this_atom's": true, "share": 0.5, "neighbours": "3 Zr at 2.05 to 2.16 Å", "Bader_charge_e": -1.3, "shift_from_the_mean_eV": -0.22}]}], "structure_in_r²SCAN": {"shape": "One N lies between the sites, with 2 O at 1.44 to 1.46 Å, 1 Ti at 1.99 Å and 2 Zr at 2.49 to 2.84 Å. One Ti lies 0.43 Å from a 7-fold site of Zr, with 6 O at 1.91 to 2.54 Å and 1 N at 1.99 Å. A 3-fold site of O is empty, 1.04 Å from the N and 2.39 Å from the Ti. Those two atoms are 1.99 Å apart. Of the host's other atoms, these have drawn apart: Zr–O from 2.05 to 2.75 Å. The empty site of O is of kind 2 of 2, which has 3 Zr at 2.05 to 2.16 Å in the perfect crystal.", "largest_force_eV_per_Å": 0.02, "triplet_above_the_closed_shell_at_this_structure_and_k_point_eV": 3.22, "nearest_and_most_shifted_atoms": {"columns": "atom, x, y and z (Å from the defect's middle), Bader charge (e), and initial-state shift (eV; N 1s, O 1s, Ti 2p and Zr 3d) from its own site in the perfect crystal, or for one of the defect's own atoms from its reference", "rows": ["N1 -0.565 0.184 -0.368 -0.18 +5.82", "Ti2 1.078 -0.923 -0.137 +2.21 -0.11", "O3 -0.397 0.313 -1.790 -0.89 +2.54", "O4 -0.868 -1.239 -0.276 -0.84 +2.91", "O5 1.407 -2.251 1.195 -1.29 +0.82", "O6 1.732 -2.287 -1.394 -1.31 +0.78", "O7 2.197 0.308 -1.193 -1.32 +0.78", "O8 1.686 0.259 1.383 -1.33 +0.91", "Zr9 -2.349 1.847 0.135 +2.64 +0.58", "Zr10 0.303 1.452 2.515 +2.65 +0.58", "O11 -1.423 2.402 1.979 -1.31 +0.60", "O12 -3.004 0.351 -1.227 -1.33 +0.47", "O13 -0.913 -0.105 3.063 -1.30 +0.46", "O14 -0.996 3.207 -0.565 -1.29 +0.51", "Zr15 -1.897 -1.175 -2.474 +2.65 +0.78", "O16 1.317 2.932 1.209 -1.35 +0.48", "O17 -3.195 -2.352 -1.360 -1.35 +0.83"]}, "references": {"N_O(-1)": "One N lies on a 4-fold site of O, with 4 Zr at 2.11 to 2.19 Å and 4 O at 2.59 to 2.72 Å. The site of O that holds N is of kind 1 of 2, which has 4 Zr at 2.15 to 2.27 Å in the perfect crystal.", "Ti_Zr(0)": "One Ti lies on a 7-fold site of Zr, with 7 O at 1.88 to 2.33 Å."}, "primitive_cell_Å": ["5.1534 0.0000 -0.0098", "0.0000 5.2249 0.0000", "-0.8617 0.0000 5.2606"], "supercell_matrix": [[-1, -2, -1], [1, -2, 1], [-2, 1, 1]], "nearest_image_Å": 12.5}, "run_times": ["r²SCAN relaxation in VASP, with core levels and a triplet's single point, 3 runs (144 atoms): 720 to 1,642 s each on 16 vCPUs (AMD EPYC, Intel Xeon).", "r²SCAN relaxation of the perfect cell in VASP, with core levels and Bader charges (144 atoms): 405 s on 16 vCPUs (AMD EPYC).", "r²SCAN single point in VASP, and its Bader charges in critic2, 4 runs (144 atoms): 221 to 322 s each on 16 vCPUs (AMD EPYC).", "r²SCAN single points without a core hole and with each, in VASP, from a semilocal warm-up, 4 runs (144 atoms): 501 to 1,389 s each on 16 vCPUs (AMD EPYC).", "HSE06 single point without a core hole, in VASP, from a semilocal warm-up, 4 runs (144 atoms): 667 to 1,479 s each on 16 vCPUs (AMD EPYC, Intel Xeon).", "HSE06 single point with a core hole, in VASP, from a semilocal warm-up, 7 runs (144 atoms): 850 to 8,029 s each on 16 vCPUs (AMD EPYC, Intel Xeon).", "PBEsol single points without a core hole and with each, in VASP, from a semilocal warm-up, 4 runs (144 atoms): 289 to 888 s each on 16 vCPUs (AMD EPYC, Intel Xeon).", "PBEsol single point without a core hole, in VASP, from a semilocal warm-up (144 atoms): 140 s on 16 vCPUs (AMD EPYC)."]}